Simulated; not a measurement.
{"formula": "Ni(O2)F", "space_group": "C222_1", "property": "plasma frequency and Fermi velocity", "method": {"name": "r²SCAN+U (U = 2.4 eV on Ni)", "program": "The DFT code and BoltzTraP2 26.3.1", "known_error": "In our tests on 28 metals, its plasma frequencies missed the measured ones by 13% in the median and were mostly too high, most of all in the magnets Fe and FeSn, at 1.7 and 2.6 times the measured."}, "notes": ["BoltzTraP2 interpolated the bands from 406 irreducible k-points. The sums over the Fermi surface are at 300 K, without spin–orbit coupling. The plasma frequency is Drude's, unscreened. All electrons are taken to have one mean free path λ, which isn't calculated. Correlations that make electrons heavier are left out.", "These figures depend on the U, and this method can leave a real Mott insulator metallic.", "These are the figures of the magnetic order that is given, and can change much with that order.", "The remaining notes are on the crystal's structure and ground state.", "The crystal's O₂ or O₃ groups have unpaired electrons, which r²SCAN+U spreads into a band. The superoxides of K, Rb and Cs are really insulators (Kováčik et al., 2012, arXiv:1206.1423), and this crystal may well be one too.", "r²SCAN+U can choose the wrong magnetic order, or give one to a crystal that really has none."], "caution": "The crystal's structure or ground state is in some doubt; see the notes after the results.", "values": {"plasma_frequency_eV": 1.56, "rms_fermi_velocity_1e5_m_per_s": 2.83, "resistivity_times_mean_free_path_1e-16_ohm_m2": 58.1, "lowest_plasma_frequency_eV": 1.33, "highest_plasma_frequency_eV": 1.67, "resistivity_times_mean_free_path_along_best_axis_1e-16_ohm_m2": 51.2, "resistivity_times_mean_free_path_along_worst_axis_1e-16_ohm_m2": 73.7, "spin_polarisation_of_current_percent": 100}, "structure": {"cell": {"a": 5.266, "b": 6.251, "c": 4.828}, "sites": [["Ni", "4b", 0, 0.1991, 0.25], ["O", "8c", 0.158, 0.3954, 0.9788], ["F", "4a", 0.1514, 0, 0]], "relaxed_in": "r²SCAN+U (U = 2.4 eV on Ni)", "starting_structure": "a calculated one from the Alexandria database"}, "ground_state": {"method": "r²SCAN+U", "program": "dft", "energy_above_hull_meV_per_atom": 190, "magnetic_order": "ferromagnetic"}, "notes_on_the_results": {"notes": ["The plasma frequency is 1.67 eV along a, 1.66 along c and 1.33 along b, with a root mean square of 1.56.", "The resistivity times λ is 51.2 × 10⁻¹⁶ Ω m² along a, 54.1 along c and 73.7 along b, with a harmonic mean of 58.1.", "The mean plasma frequency is 1.56 eV for the majority spin and 0.00 eV for the minority spin, which add in squares. In these sums the two spins have 0.12 and 0.00 states per eV and atom. With one relaxation time, the current's spin polarisation is 100%, in favour of the majority spin.", "The remaining notes are on the crystal's structure and ground state.", "Another structure of this formula, one from Alexandria in space group Pmn2_1, lies 82 meV per atom below the crystal."]}, "run_times": {"this_property": ["r²SCAN+U single point with band energies, 3 runs (8 atoms, 1,152 k-points, spin-polarised): from 26 s (bands at 406 k-points) to 33 s (bands at 172 k-points) on 16 vCPUs (AMD EPYC), summing to 89 s.", "BoltzTraP2, band interpolation and Boltzmann transport, 2 runs (8 atoms, 4 bands): 4 s (172 irreducible k-points) and 5 s (406 irreducible k-points) on 4 vCPUs (AMD EPYC).", "Together these used 24 vCPU-minutes."]}}